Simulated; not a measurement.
{"material": "amorphous SiO₂/largely crystalline HfO₂ with an oxide layer of 75% W and 25% Ge", "family": "dipole layers between amorphous silica and largely crystalline hafnia", "design": {"dopant": "W", "codopant": "Ge", "share": 25}, "added_cations_1e14_per_cm2": {"Ge": 1.81, "W": 5.44}, "method": "Learned potentials made this structure. NEP89 quenched the two films, and PET-MAD relaxed them, and then, with every mass set to 25 u, melted the middle of the stack at 5000 K, held it at 3200 K for 4.5 ps, cooled it to 1400 K in 9 ps and then to 100 K, and relaxed it. r²SCAN at 500 eV (PAW, Γ point, dipole correction) then relaxed it for up to 12 steps, towards 0.12 eV/Å. Atoms tagged 0 stayed where the potentials put them, and those tagged 2 moved as one body. The undoped stacks' and crystalline oxides' values were calculated beforehand in the DFT code, with the same PAW files. A threshold shift is the vacuum step of a blank, which is the same stack with a layer of HfO₂, less this stack's.", "check_against_measurements": "This method missed its check: for six elements, differences between mean shifts were 0.32 V off, where 0.25 was allowed and predicting no change gives 0.44. That supports a large change's direction, and not its size. The other quantities are unchecked. No measured shift was compared for Ge. No measured shift was compared for W.", "limits": "There is no silicon channel, gate metal or fixed charge, and the layer was put at the interface by hand. The potentials have no explicit long-range electrostatics. PET-MAD's energies favour large dipoles more than r²SCAN's do, so it probably exaggerates differences between layers. The slab's free faces can set its gap. The melt's height is fixed by an assumed volume for each oxide, which the added thickness mostly repeats.", "note": "This is one small glass. Its step scatters from glass to glass by 0.6 to 1.2 V, depending on the layer, so only the mean of many is a prediction. A state's shares are as the DFT code divides it among the atoms, and another division would give other shares.", "zero_of_the_shifts": "The blank only adds HfO₂ to HfO₂, which should shift nothing, yet its vacuum step lies 0.26 ± 0.05 V from that of the stack with no layer, for an unknown cause. So the zero of these shifts is unsure by about that much, and those from the blank were mostly more negative than the measured ones.", "threshold_shift_of_all_cells_V": {"mean": -0.291, "standard_error": 0.09, "cells": 120, "mean_from_the_stack_with_no_layer": -0.028}, "r2SCAN": {"vacuum_step_hafnia_less_silica_eV": -0.454, "slab_gap_eV": 2.975, "highest_filled_state_shares": {"O": 0.95, "Si": 0.0, "Hf": 0.05, "W": 0.0, "Ge": 0.0}, "lowest_empty_state_shares": {"O": 0.36, "Si": 0.01, "Hf": 0.01, "W": 0.61, "Ge": 0.0}, "threshold_shift_V": -1.248, "largest_force_left_eV_per_angstrom": 0.436, "dopants": {"Ge": {"effective_coordination_number": 4.39, "oxygen_bond_angstrom": 1.794, "share_of_its_oxygens_on_Si": 0.44, "share_of_its_oxygens_on_Hf": 0.22}, "W": {"effective_coordination_number": 4.13, "oxygen_bond_angstrom": 1.798, "share_of_its_oxygens_on_Si": 0.25, "share_of_its_oxygens_on_Hf": 0.38}}, "Si_O_Si_bridges": 42, "oxygens_on_one_Si": 12, "O_O_bonds": 0}, "structure_from_the_learned_potentials": {"cell_angstrom": [10.5, 10.5, 30.0], "elements": "O O O O O Si Si Si Si O Si Si O O O O O O O O Si Si O O Si Si O O O O Si O O Si Si O O Si O O Si Si Si Si O Si O O O O O O Si Si O O O Si O O O O O Si O O O O O Si O O Hf O Hf Hf Hf Hf O O O O O O O O O O O Hf O O O O O O O O O O O O O O Hf Hf Hf O O O O O Hf Hf Hf O O O O O Hf Hf Hf Hf Hf Hf O Hf O Hf Hf O O O O O Hf Hf O O Hf O O O O O O O O O O O W O W W W O O O O W Ge O O O Ge O O O W O O O", "tags": "011010011110010011100101011000111100001111111011100001110000000000111001221111211121211221222121121212211212212121211212122122221122111121222112111111111111111111111111111111", "positions_angstrom": [[1.5, 6.109, 8.452], [0.379, 3.191, 9.845], [0.328, 1.459, 11.681], [9.453, 1.032, 5.125], [9.072, 4.314, 11.765], [4.208, 8.184, 6.13], [9.647, 2.476, 5.92], [9.586, 4.045, 10.232], [0.473, 1.591, 10.095], [3.834, 9.328, 10.442], [7.044, 3.926, 9.268], [3.072, 6.487, 8.319], [7.533, 4.379, 7.821], [2.73, 3.848, 16.409], [8.498, 3.562, 5.507], [2.8, 2.696, 7.444], [1.995, 1.265, 9.622], [0.224, 6.592, 12.6], [6.216, 6.988, 14.605], [9.347, 2.106, 7.483], [7.524, 4.675, 6.235], [3.144, 3.868, 12.455], [7.769, 8.031, 7.564], [4.029, 3.02, 11.385], [6.704, 9.218, 7.594], [0.036, 6.636, 8.746], [5.117, 7.781, 12.144], [3.265, 4.152, 5.36], [8.193, 6.123, 5.851], [9.105, 8.671, 5.324], [3.864, 7.82, 11.052], [6.653, 2.906, 11.929], [9.72, 0.672, 9.516], [5.46, 2.41, 10.943], [9.963, 10.041, 5.637], [0.976, 9.902, 5.117], [5.645, 8.907, 6.409], [2.952, 1.328, 8.309], [5.513, 0.785, 10.905], [2.473, 7.62, 11.878], [6.575, 5.396, 14.706], [5.691, 8.166, 13.626], [10.353, 0.572, 12.918], [7.43, 4.35, 11.87], [9.669, 5.461, 9.42], [2.338, 2.895, 5.888], [8.769, 0.788, 13.291], [3.769, 6.754, 9.803], [6.904, 5.054, 10.461], [3.351, 7.867, 7.483], [0.69, 3.065, 5.755], [9.98, 10.101, 7.259], [4.397, 5.188, 5.998], [4.96, 10.266, 9.764], [5.994, 9.238, 9.061], [7.014, 5.099, 13.196], [5.934, 4.643, 5.795], [2.359, 10.478, 5.732], [3.961, 5.355, 7.566], [3.424, 9.337, 5.31], [2.252, 0.192, 7.364], [2.692, 1.472, 5.138], [4.458, 0.77, 8.573], [8.807, 7.499, 6.457], [10.143, 7.243, 7.32], [4.354, 6.725, 5.383], [0.055, 7.845, 9.855], [8.359, 3.097, 9.722], [5.752, 2.975, 9.418], [9.003, 0.622, 8.04], [7.481, 0.161, 7.611], [6.902, 9.273, 13.618], [3.877, 4.946, 24.454], [5.027, 3.194, 24.879], [0.245, 10.309, 19.593], [7.996, 1.415, 20.756], [0.429, 6.663, 19.347], [5.44, 3.06, 19.498], [10.277, 3.204, 24.883], [3.82, 6.778, 20.319], [4.03, 3.195, 21.074], [1.449, 6.623, 21.198], [2.585, 3.202, 24.83], [3.963, 9.917, 20.609], [5.347, 4.946, 23.065], [6.717, 3.151, 21.194], [7.723, 4.81, 15.71], [5.346, 8.447, 23.062], [10.273, 10.203, 24.878], [5.576, 10.262, 19.429], [7.831, 10.202, 24.828], [7.873, 8.451, 22.871], [5.348, 1.449, 23.06], [6.666, 4.83, 19.157], [2.582, 10.199, 24.825], [1.37, 1.494, 19.271], [9.362, 10.495, 20.862], [2.626, 1.454, 22.87], [4.756, 6.207, 17.369], [2.624, 8.453, 22.866], [3.959, 4.46, 18.943], [5.024, 10.198, 24.875], [5.022, 6.696, 24.878], [1.482, 3.203, 21.125], [5.564, 6.593, 19.311], [1.212, 10.204, 23.352], [2.862, 1.465, 20.745], [7.875, 4.95, 22.873], [10.273, 6.7, 24.879], [3.094, 0.883, 15.737], [7.83, 6.704, 24.828], [1.285, 8.536, 19.432], [6.466, 3.198, 23.353], [0.174, 3.207, 19.253], [1.215, 3.204, 23.354], [6.579, 10.474, 21.183], [6.512, 6.433, 21.176], [7.877, 1.453, 22.872], [10.46, 9.524, 12.343], [7.834, 3.202, 24.83], [2.82, 4.818, 20.707], [3.875, 8.447, 24.451], [9.125, 8.451, 24.456], [7.877, 4.984, 20.763], [6.461, 6.698, 23.354], [9.128, 4.95, 24.457], [2.581, 6.703, 24.821], [3.88, 1.448, 24.454], [1.553, 10.264, 21.25], [1.628, 2.337, 15.132], [6.463, 10.199, 23.353], [0.096, 8.453, 23.066], [9.187, 6.231, 19.961], [9.206, 3.283, 20.544], [2.311, 8.692, 16.227], [9.829, 4.1, 17.62], [9.129, 1.453, 24.457], [2.715, 8.42, 20.858], [0.098, 1.457, 23.067], [2.626, 4.948, 22.868], [1.21, 6.702, 23.35], [0.463, 1.068, 16.601], [4.223, 1.433, 19.254], [0.096, 4.952, 23.064], [1.358, 4.896, 19.234], [2.786, 2.904, 13.682], [2.019, 6.628, 14.504], [5.404, 3.138, 17.362], [10.369, 8.711, 15.024], [0.856, 0.817, 14.096], [5.197, 4.681, 15.231], [0.669, 7.003, 17.389], [4.347, 4.473, 16.885], [9.347, 1.508, 18.661], [3.692, 9.741, 15.935], [7.515, 0.266, 14.601], [0.715, 7.34, 15.616], [8.416, 1.667, 15.803], [3.79, 5.313, 12.913], [1.73, 4.586, 11.924], [4.679, 9.802, 17.379], [10.051, 7.914, 11.635], [9.441, 4.46, 15.954], [4.488, 8.968, 14.451], [6.012, 1.061, 14.735], [9.961, 6.06, 15.322], [2.134, 6.13, 12.774], [8.002, 9.848, 16.115], [8.373, 7.702, 11.703], [6.154, 8.398, 19.052], [9.333, 0.626, 17.042], [9.707, 9.561, 17.955], [10.483, 3.451, 15.002], [6.779, 1.426, 19.107]]}, "structure_after_r2SCAN": {"cell_angstrom": [10.5, 10.5, 30.0], "elements": "O O O O O Si Si Si Si O Si Si O O O O O O O O Si Si O O Si Si O O O O Si O O Si Si O O Si O O Si Si Si Si O Si O O O O O O Si Si O O O Si O O O O O Si O O O O O Si O O Hf O Hf Hf Hf Hf O O O O O O O O O O O Hf O O O O O O O O O O O O O O Hf Hf Hf O O O O O Hf Hf Hf O O O O O Hf Hf Hf Hf Hf Hf O Hf O Hf Hf O O O O O Hf Hf O O Hf O O O O O O O O O O O W O W W W O O O O W Ge O O O Ge O O O W O O O", "tags": "011010011110010011100101011000111100001111111011100001110000000000111001221111211121211221222121121212211212212121211212122122221122111121222112111111111111111111111111111111", "positions_angstrom": [[1.5, 6.109, 8.452], [0.372, 3.183, 9.824], [0.316, 1.455, 11.677], [9.453, 1.032, 5.125], [9.077, 4.291, 11.765], [4.208, 8.184, 6.13], [9.647, 2.476, 5.92], [9.591, 4.047, 10.23], [0.473, 1.588, 10.094], [3.834, 9.314, 10.461], [7.042, 3.945, 9.283], [3.072, 6.487, 8.319], [7.533, 4.379, 7.821], [2.613, 3.797, 16.41], [8.498, 3.562, 5.507], [2.8, 2.696, 7.444], [1.995, 1.264, 9.62], [0.18, 6.599, 12.632], [6.019, 6.879, 14.628], [9.347, 2.106, 7.483], [7.524, 4.675, 6.235], [3.068, 3.846, 12.484], [7.769, 8.031, 7.564], [4.0, 3.015, 11.431], [6.704, 9.218, 7.594], [0.045, 6.649, 8.753], [5.055, 7.693, 12.142], [3.265, 4.152, 5.36], [8.193, 6.123, 5.851], [9.105, 8.671, 5.324], [3.818, 7.799, 11.061], [6.634, 2.919, 11.941], [9.719, 0.672, 9.513], [5.431, 2.428, 10.964], [9.963, 10.041, 5.637], [0.976, 9.902, 5.117], [5.645, 8.907, 6.409], [2.952, 1.328, 8.309], [5.502, 0.802, 10.895], [2.424, 7.588, 11.884], [6.519, 5.338, 14.745], [5.589, 8.085, 13.634], [10.24, 0.569, 12.876], [7.441, 4.346, 11.901], [9.676, 5.473, 9.426], [2.338, 2.895, 5.888], [8.617, 0.583, 13.043], [3.747, 6.747, 9.804], [6.934, 5.066, 10.489], [3.351, 7.867, 7.483], [0.69, 3.065, 5.755], [9.98, 10.101, 7.259], [4.397, 5.188, 5.998], [4.95, 10.263, 9.773], [5.989, 9.241, 9.06], [7.066, 5.061, 13.263], [5.934, 4.643, 5.795], [2.359, 10.478, 5.732], [3.961, 5.355, 7.566], [3.424, 9.337, 5.31], [2.252, 0.192, 7.364], [2.692, 1.472, 5.138], [4.458, 0.77, 8.573], [8.807, 7.499, 6.457], [10.143, 7.243, 7.32], [4.354, 6.725, 5.383], [0.104, 7.864, 9.848], [8.356, 3.106, 9.712], [5.732, 3.018, 9.445], [9.003, 0.622, 8.04], [7.481, 0.161, 7.611], [6.843, 9.117, 13.583], [3.345, 4.59, 24.622], [4.495, 2.839, 25.047], [-0.161, 9.89, 19.684], [7.415, 1.099, 20.952], [0.012, 6.166, 19.315], [4.959, 2.797, 19.672], [9.745, 2.848, 25.051], [3.395, 6.468, 20.703], [3.503, 2.836, 21.244], [0.95, 6.215, 21.305], [2.053, 2.846, 24.998], [3.364, 9.595, 20.674], [4.815, 4.59, 23.233], [6.198, 2.858, 21.377], [7.634, 4.879, 15.825], [4.814, 8.092, 23.23], [9.741, 9.848, 25.046], [5.036, 9.979, 19.57], [7.3, 9.846, 24.996], [7.342, 8.096, 23.039], [4.816, 1.093, 23.228], [6.297, 4.524, 19.334], [2.05, 9.843, 24.993], [0.818, 1.153, 19.432], [8.753, 10.238, 20.598], [2.094, 1.098, 23.038], [4.599, 5.94, 17.445], [2.092, 8.097, 23.034], [3.701, 4.4, 19.242], [4.492, 9.842, 25.043], [4.49, 6.34, 25.046], [0.945, 2.855, 21.284], [5.06, 6.22, 19.572], [0.68, 9.848, 23.52], [2.342, 1.139, 20.904], [7.343, 4.594, 23.041], [9.741, 6.345, 25.047], [2.907, 0.803, 15.646], [7.298, 6.349, 24.996], [0.732, 8.094, 19.607], [5.934, 2.842, 23.521], [-0.252, 2.904, 19.442], [0.684, 2.849, 23.522], [6.015, 10.137, 21.335], [6.078, 6.117, 21.341], [7.345, 1.098, 23.04], [10.604, 9.521, 12.392], [7.302, 2.846, 24.998], [2.398, 4.534, 20.911], [3.343, 8.091, 24.619], [8.593, 8.095, 24.624], [7.46, 4.667, 20.937], [5.93, 6.342, 23.522], [8.596, 4.595, 24.625], [2.049, 6.347, 24.989], [3.348, 1.092, 24.622], [0.995, 9.913, 21.42], [1.468, 2.39, 15.174], [5.931, 9.844, 23.521], [-0.436, 8.097, 23.234], [8.827, 5.867, 20.181], [8.708, 2.915, 20.635], [2.421, 8.601, 16.369], [9.634, 4.482, 17.865], [8.597, 1.097, 24.625], [2.175, 8.041, 21.032], [-0.434, 1.101, 23.235], [2.094, 4.592, 23.036], [0.678, 6.346, 23.518], [0.428, 1.302, 16.734], [3.705, 1.169, 19.39], [-0.436, 4.596, 23.232], [1.056, 4.462, 19.382], [2.635, 2.882, 13.683], [1.939, 6.579, 14.558], [5.083, 2.911, 17.525], [10.523, 8.833, 15.248], [0.526, 0.964, 14.158], [5.202, 4.451, 15.217], [0.757, 6.814, 17.464], [4.282, 4.295, 16.81], [8.832, 1.727, 18.253], [3.674, 9.749, 15.916], [7.421, 0.184, 14.484], [0.75, 7.361, 15.749], [8.456, 1.594, 15.442], [3.719, 5.28, 12.976], [1.689, 4.601, 11.91], [4.698, 9.904, 17.318], [10.111, 7.95, 11.638], [9.362, 4.691, 16.138], [4.404, 8.936, 14.412], [5.884, 0.916, 14.669], [9.801, 6.282, 15.437], [2.08, 6.114, 12.827], [7.897, 9.847, 16.012], [8.423, 7.841, 11.68], [5.376, 8.082, 19.177], [9.273, 0.712, 16.872], [9.642, 9.67, 17.822], [10.423, 3.649, 15.247], [6.288, 1.156, 19.297]]}, "run_times": ["melt and quench of 2 cells with the learned potential PET-MAD, 64 runs (174 atoms): 2,269 to 6,109 s each on 4 vCPUs (AMD EPYC, Intel Xeon).", "r²SCAN relaxation, 127 runs (174 atoms): 127 to 1,361 s each on 16 vCPUs (AMD EPYC, Intel Xeon).", "HSE06 single point, 4 runs (174 atoms): 421 to 807 s each on 16 vCPUs (AMD EPYC, Intel Xeon)."]}